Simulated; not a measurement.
{"formula": "Cs6At2Br3", "space_group": "C2/m", "property": "band gap", "method": {"name": "HSE06, without phonons or spin–orbit coupling", "program": "dft", "known_error": "In our tests HSE06 left no gap in two magnets that are measured to have one of about 1 eV or more."}, "notes": ["The calculation keeps the crystal's symmetry, so it could miss a gap that needs orbitals or charges to order, or atoms to pair.", "The remaining notes are on the crystal's structure and ground state.", "Nearly all the compounds of At from which the hull is built are copies of like elements' compounds, so a missing competing phase is likelier than usual.", "Spin–orbit coupling, left out unless a result names it, is strong in At. In our r²SCAN tests it raised four astatides' formation energies by 0.2 eV per At atom, lowered KAtF₄'s by as much, and narrowed the astatides' gaps by up to 0.9 eV."], "caution": "The crystal's structure or ground state is in some doubt; see the notes after the results.", "values": {"band_gap_eV": 0.0}, "structure": {"cell": {"a": 9.168, "b": 15.867, "c": 9.176, "beta": 109.54}, "sites": [["Cs", "4i", 0.2655, 0, 0.2719], ["Cs", "8j", 0.2481, 0.1625, 0.7307], ["At", "4g", 0, 0.1658, 0], ["Br", "2c", 0, 0, 0.5], ["Br", "4h", 0, 0.3294, 0.5]], "relaxed_in": "r²SCAN+rVV10", "starting_structure": "a guess, made by putting other elements into another crystal's structure, with its cell estimated from like compounds, by learned potentials and a fit to DFT's volumes"}, "ground_state": {"method": "r²SCAN+rVV10", "program": "dft", "energy_above_hull_meV_per_atom": 62, "band_gap_eV": 0.0, "band_gap_with_spin_orbit_eV": 0.0, "magnetic_order": "ferromagnetic", "kind_of_order_is_decided_in_this_method": false}, "notes_on_the_results": {"notes": ["The valence and conduction bands overlap, by at least 0.06 eV.", "It isn't counted as a half-metal in HSE06: the majority spin has a gap of 1.08 eV, but the Fermi level lies at or beyond its lower edge.", "The remaining notes are on the crystal's structure and ground state.", "The magnetic order is undecided, since a rougher run with opposed spins, which are slight within the atomic spheres, ended near or below parallel spins and wasn't followed up. DFT often gives a metal weak moments that the real one lacks, so this one's may not be real.", "The ground state's bands, in r²SCAN+rVV10, touch or overlap only slightly, and that functional can close a real gap."]}, "run_times": {"this_property": ["HSE06 single point with band energies (11 atoms, 3×3×3 k-mesh, bands at 8 k-points, spin-polarised): 47 s on 32 vCPUs (AMD EPYC)."]}}